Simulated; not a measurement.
{"formula": "CaBrF", "space_group": "P4/nmm", "property": "relaxed structure and formation energy", "method": {"name": "r²SCAN+rVV10", "program": "dft", "known_error": "On layered crystals in our tests, it missed measured formation enthalpies by 0.08 eV per atom and volumes by 1.9% on average; but in 131 F-rich crystals, r²SCAN+rVV10, mostly without a U, made every volume smaller than the measured one, by 6% on average. Its competing phases and elements may have used any of our builds. Put on one zero, their energies agreed within 0.13 meV per atom in nine of ten, but about one magnetic run in fifty ended in another state."}, "notes": ["The hull is built from a list of measured and predicted phases of these elements, in the same method. Most of those were relaxed by a learned potential and then loosely by DFT, which in a few left the potential's cell as it was.", "The formation energy is relative to fcc Ca, solid Br₂ and F₂ molecules.", "Our list of phases has no other structure of this formula, so none was compared.", "The gap of a halide in r²SCAN+rVV10 is typically 25 to 35% too narrow, by our tests."], "values": {"formation_energy_eV_per_atom": -3.336, "energy_above_hull_meV_per_atom": 0, "cohesive_energy_eV_per_atom": 4.86, "band_gap_eV": 5.73, "gap_is_direct": false, "least_direct_gap_eV": 5.74, "density_g_per_cm3": 3.89, "volume_Å3_per_atom": 19.79, "magnetic_order": "none", "dimensions_of_bonding": 2, "is_polar": false, "nearest_neighbours_Å": {"Ca–F": 2.33, "Ca–Br": 3.04}, "neighbours": {"Ca": "4 F at 2.33 Å and 4 Br at 3.04 Å [CaF₄Br₄ square antiprism]", "Br": "4 Ca at 3.04 Å", "F": "4 Ca at 2.33 Å"}, "shortest_distances_of_other_pairs_Å": {"Ca–Ca": 3.78}, "lowest_mixture_of_other_formulas": [{"formula": "CaF2", "space_group": "Fm-3m", "share_of_atoms": 0.5, "formation_energy_eV_per_atom": -4.289, "structure_is_from": "the Materials Project"}, {"formula": "CaBr2", "space_group": "R-3m", "share_of_atoms": 0.5, "formation_energy_eV_per_atom": -2.298, "structure_is_from": "Alexandria"}], "energy_above_that_mixture_meV_per_atom": -42}, "structure": {"origin_choice": 2, "cell": {"a": 3.855, "c": 7.993}, "sites": [["Ca", "2c", 0.25, 0.25, 0.1642], ["Br", "2c", 0.25, 0.25, 0.6665], ["F", "2a", 0.75, 0.25, 0]], "relaxed_in": "r²SCAN+rVV10", "before_relaxation": {"source": "a calculated one, made by putting other elements into a structure from the Materials Project or the Crystallography Open Database and relaxing it with the learned potential PET-OMat", "space_group": "P4/nmm", "origin_choice": 2, "cell": {"a": 3.888, "c": 8.837}, "sites": [["Ca", "2c", 0.25, 0.25, 0.1519], ["Br", "2c", 0.25, 0.25, 0.6869], ["F", "2a", 0.75, 0.25, 0]]}}, "notes_on_the_results": {"notes": ["DFT reaches this structure both by itself and after a learned potential has taken the relaxation's first steps. No distortion of lower symmetry was looked for, except any that an order of spins or orbitals brings, so the crystal may be unstable against one.", "Through its 4 Br and 4 F, Ca shares faces with 4 Ca, edges with 4 Ca, and corners with 4 Ca.", "The strongest bonds, judged by their lengths, form layers, and the shortest contact between those is Br–Br at 3.81 Å.", "The CaBr₂ in the mixture lies 7 meV per atom below a measured form, which is in space group Pnnm (COD 4031227).", "No moments survive from a start with parallel spins.", "The band gap is indirect, from a point near k = (0.09, 0.09, 0) to Γ. At their nearest, the two edges' k-points lie 0.21 Å⁻¹ apart. The least direct gap lies at Γ. Here k is in the reciprocal axes of the conventional cell."]}, "run_times": {"relaxation_and_ground_state": ["r²SCAN+rVV10 single point, 2 runs (6 atoms, 72 k-points, spin-polarised): 7 to 8 s each on 4 vCPUs (AMD EPYC).", "r²SCAN+rVV10 relaxation, 4 runs (6 atoms): from 8 s (72 k-points, 7 steps) to 10 s (75 k-points, 5 steps) on 4 vCPUs (AMD EPYC), summing to 34 s.", "r²SCAN+rVV10 single point with band energies, 2 runs (6 atoms, 72 k-points): 4 s (bands at 10 k-points) and 7 s (bands at 70 k-points) on 4 vCPUs (AMD EPYC).", "Together these used 4.0 vCPU-minutes."]}}